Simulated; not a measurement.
{"formula": "Ba7Se5S", "space_group": "Cmcm", "property": "magnetic ground state among collinear orders", "method": {"name": "r²SCAN+rVV10", "program": "dft", "known_error": "On metals with no moment on V to Ni or in an f shell in our tests, it told rightly whether a magnet has a net moment or is an antiferromagnet in 4 of 7, gave moments to 7 of 18 that have no magnetic order, and made weak magnets' moments several times too large. Its competing phases and elements may have used any of our builds. Put on one zero, their energies agreed within 0.13 meV per atom in nine of ten, but about one magnetic run in fifty ended in another state."}, "notes": ["The moments are spins alone, and a site's is that within a sphere whose radius is about 0.4 of its atom's shortest bond.", "A label such as Ba1 counts that element's sites, in the structure's order.", "r²SCAN+rVV10 can give a metal moments that are too large, or that the real one lacks, and can choose the wrong order."], "caution": "Some of these results are doubtful; see the notes after them.", "values": {"magnetic_order": "ferromagnetic", "kind_of_order_is_decided_in_this_method": false, "net_moment_μB_per_formula_unit": 0.99, "magnetisation_T": 0.024, "site_moments_μB": {"Ba1": 0.08, "Ba3": 0.05}, "spin_polarisation_at_fermi_level_percent": -6, "list_of_orders": [{"order": "parallel spins", "energy_meV_per_magnetic_atom": 0}, {"order": "no moments", "energy_meV_per_magnetic_atom": 73}]}, "structure": {"cell": {"a": 4.586, "b": 15.241, "c": 27.349}, "sites": [["Ba", "4c", 0, 0.4497, 0.25], ["Ba", "8f", 0, 0.0855, 0.6063], ["Ba", "8f", 0, 0.1852, 0.1811], ["Ba", "8f", 0, 0.3618, 0.536], ["Se", "4a", 0, 0, 0], ["Se", "8f", 0, 0.2747, 0.0756], ["Se", "8f", 0, 0.4517, 0.646], ["S", "4c", 0, 0.7951, 0.25]], "relaxed_in": "r²SCAN+rVV10", "starting_structure": "a calculated one from the Alexandria database"}, "ground_state": {"method": "r²SCAN+rVV10", "program": "dft", "energy_above_hull_meV_per_atom": 83}, "notes_on_the_results": {"notes": ["By their coarse meshes of k-points, the list's energies can be several meV off.", "The polarisation is averaged over about 0.1 eV, and is negative since it favours the minority spin.", "The magnetic order is undecided, since a rougher run with opposed spins, which are slight within the atomic spheres, ended near or below parallel spins and wasn't followed up. The values are for the lowest of the other states.", "No state is clearly lower than this one, of those found from five collinear starts. The list's distances and energies, per magnetic atom, are from rougher runs with fewer k-points, on the structure relaxed from parallel spins. With the two compared states relaxed and with the full k-points, the best other state lies 70 meV per magnetic atom higher. Most of the moment lies outside the spheres of the atoms that count as magnetic, so these energies aren't couplings between those atoms' spins. One rougher run, whose opposed spins are slight within the atomic spheres, ended 1.7 meV per magnetic atom below parallel spins, and isn't counted among the other states. So parallel spins may lead by less or not at all. The atoms that count as magnetic here are 3/7 of the Ba."]}}